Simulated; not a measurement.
{"formula": "Al2SbAs", "space_group": "P-4m2", "property": "a dopant's or impurity's charge states, levels and formation energy", "of": {"defect": "B on Sb's site"}, "series": ["Guests on Sb's site in Al2SbAs (P-4m2)", "B on Sb's site in different crystals"], "results": {"r²SCAN+rVV10": {"method": {"name": "r²SCAN+rVV10 supercell at one k-point, searched from several starting structures in PBEsol, corrected for its size, and set against HSE06's band edges", "program": "VASP 6.6.1 for the supercells and the alignment of the band edges, and our DFT code for the host's permittivities, gap in HSE06 and competing phases, with our own scripts for the search, the relaxations and the size correction", "known_error": "As it's run here, against 16 measured levels of s and p elements on a site (12 in Si or Ge), this method was 0.09 eV off on average, or 7% of the gap (34% at worst), where guessing mid-gap is 31% off. That passed our mark. It gave no value for 2 more. The tests of the method as it's run here weren't blind: the calculation, and our rules for which values count, were refined after results on those cases had been seen, though nothing was fitted to them. Formation energies were checked only for 8 interstitial 3d metals in Si, and were 0.43 eV (16%) from measured ones on average, and mostly too low.", "formation_energies": "They are VASP's, all raised by 0.06 eV, which is our DFT code's difference from it on single points at a charge of −2, each with its own elements. That is because VASP's PAW files here are lighter."}, "values": {"host_band_gap_in_HSE06_eV": 1.33, "stable_charges": [0, -1, -2], "further_charges_may_be_stable": true, "transition_levels": [{"charges": "0/-1", "above_valence_band_eV": null, "below_conduction_band_eV": null}, {"charges": "-1/-2", "above_valence_band_eV": 0.63, "below_conduction_band_eV": 0.7}], "formation_energy_with_fermi_level_at_valence_band_top_eV": {"0": null, "-1": 2.86, "-2": 3.49}, "formation_energy_with_fermi_level_in_mid_gap_eV": 2.16, "growth_for_these_energies": {"favours_the_defect": "most", "chemical_potentials_from_elements_at_0_K_eV": {"B": -0.1, "Sb": -0.48}, "in_equilibrium_with": ["the phases into which the crystal would decompose, in its place", "elemental Al", "solid Al₂₃B₅₀ from the Materials Project", "solid AlSb from the Materials Project"]}, "unpaired_electrons": {"-1": 1, "-2": 0}}, "bader_charges": {"method": "Bader's partition of r²SCAN+rVV10's density in our DFT code, on VASP's structures and spins, in units of e. They are usually much smaller than formal charges.", "by_the_cell's_charge": {"−1": {"guest": -2.73, "atom_that_it_replaces": -1.91, "nearest_neighbours": [{"element": "Al", "count": 4, "mean_charge": 1.94, "in_the_perfect_crystal": 1.98}]}, "−2": {"guest": -2.98, "atom_that_it_replaces": -1.91, "nearest_neighbours": [{"element": "Al", "count": 4, "mean_charge": 1.96, "in_the_perfect_crystal": 1.98}]}}}, "second_code": {"method": "Our DFT code repeated the stable states in r²SCAN+rVV10 as single points on VASP's structures and spins, with its own PAW files and its own energies of the elements. It then searched each for a lower electronic state, with the spin free and the atoms held. The structures, the band edges, any change in a larger supercell and any hydrogen-like estimate are taken from the first calculation, so those aren't checked.", "levels_above_valence_band": {"(−1/−2)": {"VASP_eV": 0.63, "dft_eV": 0.62, "difference_as_percent_of_the_gap": -0.7}}, "formation_energy_from_the_elements_in_mid_gap": {"VASP_eV": 2.48, "dft_eV": 2.54, "difference_as_percent": 2.3}, "search_by_charge": {"−1": "It found no state more than 0.05 eV lower.", "−2": "It found no state more than 0.05 eV lower."}}, "g0w0": {"method": "Our DFT code ran G₀W₀ from r²SCAN, without spin–orbit coupling, on the host's own cell, with a k-mesh of 4×4×3, and on the defect's closed shells, with the supercell's 48 sites and one k-point. A closed shell's quasiparticle gives the level with the atoms held, and our own code corrects that for the cell's size, taking its charge as a point. VASP's energy of the relaxation that follows is added where an electron leaves, and subtracted where one arrives. A level that takes several electrons at once is the mean of its steps. These levels weren't converged in the cell's size or checked against measurements, and a d or f level can depend strongly on the functional from which G₀W₀ starts.", "host's_gap_eV": 1.6, "levels": {"(−1/−2)": {"r²SCAN+rVV10's_level_as_percent_of_HSE06's_gap": 48, "G₀W₀'s_level_above_its_valence_band_eV": 0.67, "as_percent_of_its_gap": 42, "steps": [{"from_charge": -2, "to_charge": -1, "G₀W₀'s_level_with_the_atoms_held_eV": 0.51, "r²SCAN+rVV10's_relaxation_energy_eV": 0.16}]}}}}, "HSE06": {"method": {"name": "HSE06 supercell at one k-point, with the atoms relaxed from where r²SCAN+rVV10 left them after a search in PBEsol, and corrected for its size", "program": "Our DFT code, after the semilocal runs in VASP 6.6.1, with our own scripts for the search, the relaxations and the size correction", "known_error": "As it's run here, against 18 measured levels of s and p elements on a site (13 in Si or Ge), this method was 0.08 eV off on average, or 9% of the gap (36% at worst), and mostly too high, where guessing mid-gap is 32% off. That passed our mark. The tests of the method as it's run here weren't blind: the calculation, and our rules for which values count, were refined after results on those cases had been seen, though nothing was fitted to them."}, "values": {"host_band_gap_eV": 1.34, "stable_charges": [0, -1, -2], "further_charges_may_be_stable": true, "transition_levels": [{"charges": "0/-1", "above_valence_band_eV": 0.0, "below_conduction_band_eV": 1.34, "doubt": "Its hole may be widely spread, which in so small a cell makes it too deep"}, {"charges": "-1/-2", "above_valence_band_eV": 0.52, "below_conduction_band_eV": 0.82}]}}, "DD-RSH-CAM": {"method": {"name": "DD-RSH-CAM supercell at one k-point, with the atoms relaxed from where r²SCAN+rVV10 left them after a search in PBEsol, and corrected for its size", "program": "Our DFT code, after the semilocal runs in VASP 6.6.1, with our own scripts for the search, the relaxations and the size correction", "known_error": "As it's run here, against 16 measured levels of s and p elements on a site (13 in Si or Ge), this method was 0.10 eV off on average, or 10% of the gap (42% at worst), and mostly too high, where guessing mid-gap is 31% off. That passed our mark. It gave no value for 2 more. The tests of the method as it's run here weren't blind: the calculation, and our rules for which values count, were refined after results on those cases had been seen, though nothing was fitted to them."}, "values": {"host_band_gap_eV": 1.42, "stable_charges": [0, -1, -2], "further_charges_may_be_stable": true, "transition_levels": [{"charges": "0/-1", "above_valence_band_eV": 0.09, "below_conduction_band_eV": 1.34, "doubt": "Its hole may be widely spread, which in so small a cell makes it too deep"}, {"charges": "-1/-2", "above_valence_band_eV": 0.59, "below_conduction_band_eV": 0.84}]}}}, "formation_energy_from_the_elements_in_mid_gap": {"about": "The guest comes from its element at 0 K, and any atom that it replaces returns to its own, so no compound limits their chemical potentials. The Fermi level is in the middle of HSE06's gap, and each method has its own lowest charge there. The elements have r²SCAN's structures and magnetic orders in each method, but for weak moments and moves worth under 0.05 eV, and any change that r²SCAN found in a larger supercell is added in each. Unless it's noted otherwise, the r²SCAN and rev-vdW-DF2 values are VASP's, shifted by our DFT code's difference from it on single points in r²SCAN. The HSE06 value comes from the same code and supercells as its levels, with no dispersion forces. The rev-vdW-DF2 value comes from single points in VASP on r²SCAN's structures and spins, at each charge within 0.5 eV of the lowest in r²SCAN. HSE06's and rev-vdW-DF2's formation energies haven't been checked against measurements.", "r²SCAN+rVV10": {"program": "VASP, shifted towards our DFT code", "charge": -2, "energy_eV": 2.54}, "HSE06": {"program": "our DFT code", "charge": -2, "energy_eV": 2.54, "by_charge_with_fermi_level_at_valence_band_top_eV": {"0": 3.36, "−1": 3.36, "−2": 3.88}}, "rev-vdW-DF2": {"program": "VASP, shifted towards our DFT code", "charge": -2, "energy_eV": 1.96}, "agreement": {"on_the_sign": "they agree", "spread_eV": 0.58, "spread_as_percent_of_the_mean_size": 25}}, "explaining_quantities": {"about": "These are for the first supercell, and the charges that came out stable, except those whose energy is only an estimate. Each functional relaxes from the last one's structure, and stops once it's predicted to gain under 8 meV more (16 in r²SCAN, after its first step), so distances may be a few hundredths of an Å off its own minimum, or still the last one's. One k-point can split bonds that should be equal, by as much as 6% for a soft centre in a narrow gap, and so a splitting of that size doesn't show a real distortion. A guest's move off its site may be false too. Orbitals are Kohn–Sham ones at the supercell's one k-point, which misses the band edges, and count from that functional's own valence-band top with no correction for the cell's charge, so they aren't transition levels. The nearest atoms needn't all be bonded.", "host_band_edges_on_r²SCAN+rVV10's_structure_with_the_mean_potentials_aligned": {"r²SCAN+rVV10": {"valence_band_top_eV": 0.0, "conduction_band_bottom_eV": 1.02}, "HSE06": {"valence_band_top_eV": -0.25, "conduction_band_bottom_eV": 1.08}}, "host_static_permittivity_in_r²SCAN_principal_values": [11.1, 11.1, 11.2], "r²SCAN+rVV10": {"moments_and_shares": "within VASP's atomic spheres", "nearest_atoms_of_the_replaced_atom_Å": {"Al": [2.63, 2.63, 2.63, 2.63]}, "by_charge": {"-1": {"nearest_atoms_Å": {"Al": [2.12, 2.12, 2.15, 2.15]}, "guest_off_its_site_Å": 0.06, "largest_move_of_a_host_atom_Å": 0.52, "the_cell's_moment_μB": 1, "moment_on_the_guest_μB": 0.17, "highest_filled_orbital": {"eV": -0.2, "percent_on_the_guest": 3}, "lowest_empty_orbital": {"eV": 0.15, "percent_on_the_guest": 24}}, "-2": {"no_atom_moved_in_this_functional": true, "nearest_atoms_Å": {"Al": [2.09, 2.1, 2.09, 2.1]}, "guest_off_its_site_Å": 0.01, "largest_move_of_a_host_atom_Å": 0.54, "the_cell's_moment_μB": 0, "highest_filled_orbital": {"eV": -0.08, "percent_on_the_guest": 17}, "lowest_empty_orbital": {"eV": 1.6, "percent_on_the_guest": 0}}}}, "HSE06": {"moments_and_shares": "Hirshfeld's and Voronoi's, in our DFT code", "nearest_atoms_of_the_replaced_atom_Å": {"Al": [2.62, 2.62, 2.63, 2.63]}, "by_charge": {"0": {"nearest_atoms_Å": {"Al": [2.14, 2.14, 2.25, 2.25]}, "guest_off_its_site_Å": 0.14, "largest_move_of_a_host_atom_Å": 0.51, "the_cell's_moment_μB": 0, "highest_filled_orbital": {"eV": -0.28, "percent_on_the_guest": 1}, "lowest_empty_orbital": {"eV": 0.21, "percent_on_the_guest": 22}}, "-1": {"nearest_atoms_Å": {"Al": [2.13, 2.13, 2.2, 2.21]}, "guest_off_its_site_Å": 0.09, "largest_move_of_a_host_atom_Å": 0.49, "the_cell's_moment_μB": 1, "moment_on_the_guest_μB": 0.3, "highest_filled_orbital": {"eV": -0.23, "percent_on_the_guest": 4}, "lowest_empty_orbital": {"eV": 0.57, "percent_on_the_guest": 26}}, "-2": {"nearest_atoms_Å": {"Al": [2.09, 2.09, 2.09, 2.09]}, "guest_off_its_site_Å": 0.0, "largest_move_of_a_host_atom_Å": 0.54, "the_cell's_moment_μB": 0, "highest_filled_orbital": {"eV": -0.13, "percent_on_the_guest": 13}, "lowest_empty_orbital": {"eV": 1.94, "percent_on_the_guest": 1}}}}, "DD-RSH-CAM": {"moments_and_shares": "Hirshfeld's and Voronoi's, in our DFT code", "nearest_atoms_of_the_replaced_atom_Å": {"Al": [2.62, 2.62, 2.63, 2.63]}, "by_charge": {"0": {"nearest_atoms_Å": {"Al": [2.14, 2.14, 2.24, 2.25]}, "guest_off_its_site_Å": 0.14, "largest_move_of_a_host_atom_Å": 0.51, "the_cell's_moment_μB": 0, "highest_filled_orbital": {"eV": -0.27, "percent_on_the_guest": 2}, "lowest_empty_orbital": {"eV": 0.34, "percent_on_the_guest": 20}}, "-1": {"nearest_atoms_Å": {"Al": [2.13, 2.13, 2.2, 2.21]}, "guest_off_its_site_Å": 0.09, "largest_move_of_a_host_atom_Å": 0.49, "the_cell's_moment_μB": 1, "moment_on_the_guest_μB": 0.29, "highest_filled_orbital": {"eV": -0.23, "percent_on_the_guest": 4}, "lowest_empty_orbital": {"eV": 0.68, "percent_on_the_guest": 26}}, "-2": {"nearest_atoms_Å": {"Al": [2.09, 2.09, 2.09, 2.1]}, "guest_off_its_site_Å": 0.01, "largest_move_of_a_host_atom_Å": 0.54, "the_cell's_moment_μB": 0, "highest_filled_orbital": {"eV": -0.13, "percent_on_the_guest": 13}, "lowest_empty_orbital": {"eV": 2.01, "percent_on_the_guest": 1}}}}}, "structure": {"host": {"relaxed_in": "r²SCAN+rVV10", "relaxed_by": "our DFT code", "cell": {"a": 4.179, "c": 5.918}, "sites": [["Al", "2g", 0, 0.5, 0.2691], ["Sb", "1a", 0, 0, 0], ["As", "1c", 0.5, 0.5, 0.5]], "starting_structure": "an ordered model of a disordered alloy, made by putting other elements into a structure from the Materials Project or the Crystallography Open Database and relaxing it with the learned potential PET-OMat"}, "defect_in_r²SCAN+rVV10": {"supercell_vectors_Å": [[-4.179, -8.358, -5.918], [4.179, -8.358, 5.918], [-8.358, 4.179, 5.918]], "the_16_nearest_atoms_from_the_guest_by_charge_Å": {"-1": [["Al", -1.72, 0.0, -1.23], ["Al", 1.71, 0.0, -1.25], ["Al", -0.01, 1.65, 1.37], ["Al", -0.01, -1.65, 1.38], ["As", 2.05, -2.03, -2.82], ["As", 2.05, 2.03, -2.82], ["As", -2.05, 2.05, -2.82], ["As", -2.05, -2.04, -2.83], ["Sb", -0.02, -4.09, 0.06], ["Sb", 0.0, 4.09, 0.06], ["As", 2.03, 2.03, 2.92], ["Sb", -4.1, 0.03, 0.04], ["Sb", 4.11, -0.01, -0.02], ["As", 2.04, -2.05, 2.92], ["As", -2.04, -2.05, 2.92], ["As", -2.05, 2.04, 2.93]], "-2": [["Al", -0.01, 1.69, 1.23], ["Al", -0.01, -1.7, 1.23], ["Al", 1.67, 0.0, -1.27], ["Al", -1.68, 0.01, -1.26], ["As", 2.01, 2.05, 2.84], ["As", 2.01, -2.06, 2.84], ["As", -2.01, -2.06, 2.85], ["As", -2.03, 2.06, 2.85], ["As", -2.05, 2.03, -2.86], ["As", 2.06, 2.02, -2.86], ["As", -2.05, -2.02, -2.86], ["As", 2.05, -2.02, -2.87], ["Sb", -4.09, 0.03, -0.02], ["Sb", 4.1, -0.02, -0.09], ["Sb", 0.0, 4.12, 0.03], ["Sb", -0.03, -4.12, 0.03]]}}}, "notes": {"on all the methods": ["Charges from 0 to −2 were calculated, in a supercell of 48 atoms whose images lie 11.1 Å apart. There, at one mean-value k-point, away from Γ, VASP relaxed 22 defect structures with PBEsol, and then, with r²SCAN+rVV10, the best at each charge that the defect held. A relaxation stops, often at its first step in the second functional, once it is predicted to gain under 4 meV more in the first or 8 meV in the second (16 after its first step), and that gain is counted. One that runs out of steps may have up to 50 meV left. The size correction (after Kumagai and Oba) uses a static permittivity of 11.1 to 11.2 by axis. Of the structures in PBEsol, 12 began from random distortions, at charges of 0, −1 and −2. Where PBEsol left other forms near the best there, the lowest few were relaxed in r²SCAN+rVV10 too. That stage found no clearly lower state that is counted.", "With r²SCAN+rVV10, VASP also ran the states that are stable or nearly so in a larger supercell, of 96 atoms whose images lie 14.5 Å apart, but at a charge of −1, a carrier that was held in the first cell didn't stay localised there by our test, which can be too strict. So they all keep the first cell's energies, of which that state's is less sure than usual.", "Only the nearest neighbours are listed, so longer bonds may be left out.", "Every value leaves out spin–orbit coupling, which in r²SCAN+rVV10 narrows the host's gap by 0.17 eV (17%).", "The host was relaxed with its symmetry kept. On a coarser k-mesh that both codes took, VASP's gap with the supercell's PAW files differs from our DFT code's in HSE06 by +0.025 eV (+1.9%), and in DD-RSH-CAM by +0.101 eV (+7.2%). The conduction-band bottom is set by our DFT code's gap, so depths below it from VASP's cells would change by as much against VASP's own.", "DD-RSH-CAM's share of exact exchange comes from the electronic permittivity in r²SCAN, and wasn't made self-consistent. Fitted to the screening in the random-phase approximation on r²SCAN's bands, its inverse range is 1.17 Å⁻¹.", "The search can still miss a lower structure. In 91 settled defects of a random sample, twelve further random starting structures at each charge that they held lowered the least energy at some Fermi level by over 0.1 eV in 11, in r²SCAN's first supercell. The median of those falls was 0.4 eV (17% of the gap), and the largest 1.9 eV. Counting unstable charges too, 27 of 424 states fell by over 0.1 eV. This record's values include no such further random structures.", "These energies are the first supercell's alone, at one k-point. ", "To scale any error here, 0.1 eV is 7.5% of this crystal's gap in HSE06. The tests and other runs of ours that the methods' notes cite mostly used earlier builds of the programs."], "on r²SCAN+rVV10": ["Aligned by the mean electrostatic potential, HSE06's valence-band top lies 0.25 eV below r²SCAN+rVV10's, and its conduction-band bottom 0.06 eV above r²SCAN+rVV10's, whose gap is 1.02 eV with the supercell's settings. Unless it is said below, a deep level stays put while those edges move, so its depth changes by that edge's shift.", "The level (0/−1) isn't given: a further hole may well be held like the one before it, but this method can't show how deeply. It isn't known whether the defect can turn positive.", "At a charge of −2, it has 4 Al at 2.10 Å, where Sb had 4 Al at 2.63 Å. At a charge of −1, with one unpaired electron and 59% of the atoms' spin on one B and two Sb, it has 4 Al at 2.12 to 2.15 Å, where Sb had 4 Al at 2.63 Å.", "These energies put the crystal 37 meV per atom above its competing phases of other formulas, so it is taken as level with them, which narrows the chemical potentials' range or fixes them.", "The following capture's numbers are only for information, and aren't settled, since a carrier didn't stay localised in the larger supercell. At a charge of −1 the defect can capture an electron from the conduction-band bottom, which frees 0.70 eV. The atoms then move, by 1.4 amu^½ Å in mass-weighted distance, and give 0.20 eV to phonons, so the emission peaks at 0.50 eV. Of that relaxation, 0.05 eV is the correction for the cell's size, mostly for the ions' polarisation beyond it. The motion and its forces are only those within the cell. By the forces that set off that motion, the phonons' mean energy is 40 meV, and so the Huang–Rhys factor is 4.9. That makes the band 0.21 eV wide at half its height in the cold, and 0.26 eV at 300 K. The two states' parabolas cross 0.32 eV up, which is the classical barrier to capture without light. Any error in HSE06's gap passes into these energies.", "These further numbers aren't settled. By r²SCAN+rVV10's own states, at 0, −1 and −2, (0/−1) lies 0.34 eV inside the valence band. A carrier in a wide orbital is counted from its band edge there, and moves with it from r²SCAN to HSE06. The energy of so spread a hole depends on the cell. At its one k-point, the perfect crystal's highest filled level lies 0.31 eV below the valence-band top.", "These numbers aren't settled, and are only for information. With the Fermi level at the valence-band top, the formation energy came out at 2.81 eV or less at a charge of 0. A bound isn't a run's energy, but that of the next charge with a weakly bound carrier added.", "The chemical potentials rest on energies at 0 K in r²SCAN+rVV10, by our DFT code, of the elements, the host and any competing phases, each relaxed within its symmetry and searched for lower magnetic states in small cells. Those phases were picked from lists of known and predicted crystals by earlier calculations and learned potentials' estimates, so one may have been missed. Unmeasured cells that seem to be only the host with a little of the guest weren't counted.", "The potentials depend on a compound of which our lists have no measured structure. If it isn't really so stable, the defect would usually cost less."], "on HSE06": ["Our DFT code then relaxed the perfect cell and four of the defect's structures in HSE06, on the same lattice but without dispersion forces. The perfect cell's atoms moved by up to 0.01 Å, which gained 0.01 eV, and the defect's structures were given the same moves beforehand. The valence-band top and the gap of 1.34 eV are HSE06's by our DFT code for the crystal's own cell, whose atoms were relaxed likewise, but on a k-mesh and with its symmetry kept. That widened the gap by 0.01 eV.", "A carrier that is widely spread in r²SCAN isn't shown to be localised in the hybrid. In so small a cell such a hole's exchange with itself and the size correction tend to make its level too deep, and it may really be shallow.", "At each structure's end our DFT code searched for a lower electronic state, with the net spin free. The atoms were held in that search, so it can miss a state that is lower only once they have moved. For the states that count it found none more than 0.03 eV lower.", "As the Fermi level rises through the gap, the defect's charge goes from 0 to −1, then −2. (0/−1) lies 0.00 eV above the valence-band top and 1.34 eV below the conduction-band bottom. (−1/−2) lies 0.52 eV above the valence-band top and 0.82 eV below the conduction-band bottom. No positive state was found to be stable in the gap.", "Counting from the valence-band top, the study from r²SCAN+rVV10's energies, in HSE06's gap of 1.33 eV on r²SCAN's structure, has (0/−1) not settled; (−1/−2) at 0.63 eV.", "At a charge of −2, it has 4 Al at 2.09 Å, where Sb had 4 Al at 2.62 Å. At a charge of −1, with one unpaired electron and 42% of the atoms' spin on one B and one Sb, it has 4 Al at 2.13 to 2.21 Å, where Sb had 4 Al at 2.62 Å. At a charge of 0, it has 4 Al at 2.14 to 2.25 Å, where Sb had 4 Al at 2.62 Å.", "The defect's own relaxation in HSE06 gained 0.09 eV at 0, 0.02 eV at −1 and 0.01 eV at −2.", "At a charge of −1 the defect can capture an electron from the conduction-band bottom, which frees 0.82 eV. The atoms then move, by 2.0 amu^½ Å in mass-weighted distance, and give 0.33 eV to phonons, so the emission peaks at 0.49 eV. Of that relaxation, 0.05 eV is the correction for the cell's size, mostly for the ions' polarisation beyond it. The motion and its forces are only those within the cell. By the forces that set off that motion, the phonons' mean energy is 43 meV, and so the Huang–Rhys factor is 7.9. That makes the band 0.28 eV wide at half its height in the cold, and 0.34 eV at 300 K. The two states' parabolas cross 0.18 eV up, which is the classical barrier to capture without light. Any error in HSE06's gap passes into these energies. Stiff modes rule the phonons' mean energy, so the Huang–Rhys factor is a lower bound. This hybrid's light, as it's calculated here, wasn't checked against measurement. In r²SCAN+rVV10 a carrier at a charge of −1 didn't stay localised in the larger supercell. The hybrid wasn't run there, so the first cell's small size may be what holds its own, and this capture's numbers are less sure. This capture's relaxation rests on one k-point in the first supercell, and has no usable check on more. ", "No run was made at a positive charge, since the search stops where PBEsol shows no level of the defect's own for more holes, so such a state isn't ruled out."], "on DD-RSH-CAM": ["Our DFT code then relaxed the perfect cell and four of the defect's structures in DD-RSH-CAM, on the same lattice but without dispersion forces. The perfect cell's atoms moved by up to 0.01 Å, which gained 0.01 eV, and the defect's structures were given the same moves beforehand. The valence-band top and the gap of 1.42 eV are DD-RSH-CAM's by our DFT code for the crystal's own cell, whose atoms were relaxed likewise, but on a k-mesh and with its symmetry kept. That widened the gap by 0.01 eV. DD-RSH-CAM's share of exact exchange falls from 100% at short range to 11% at long range, which is the inverse of the crystal's electronic permittivity, and is half way between at 0.4 Å.", "A carrier that is widely spread in r²SCAN isn't shown to be localised in the hybrid. In so small a cell such a hole's exchange with itself and the size correction tend to make its level too deep, and it may really be shallow.", "At each structure's end our DFT code searched for a lower electronic state, with the net spin free. The atoms were held in that search, so it can miss a state that is lower only once they have moved. For the states that count it found none more than 0.03 eV lower.", "As the Fermi level rises through the gap, the defect's charge goes from 0 to −1, then −2. (0/−1) lies 0.09 eV above the valence-band top and 1.34 eV below the conduction-band bottom. (−1/−2) lies 0.59 eV above the valence-band top and 0.84 eV below the conduction-band bottom. No positive state was found to be stable in the gap.", "Counting from the valence-band top, the study from r²SCAN+rVV10's energies, in HSE06's gap of 1.3 eV, has (0/−1) not settled; (−1/−2) at 0.63 eV. That puts (−1/−2) 0.70 eV below HSE06's conduction-band bottom.", "At a charge of −2, it has 4 Al at 2.09 Å, where Sb had 4 Al at 2.62 Å. At a charge of −1, with one unpaired electron and 53% of the atoms' spin on one B and two Sb, it has 4 Al at 2.13 to 2.21 Å, where Sb had 4 Al at 2.62 Å. At a charge of 0, it has 4 Al at 2.14 to 2.25 Å, where Sb had 4 Al at 2.62 Å.", "The defect's own relaxation in DD-RSH-CAM gained 0.07 eV at 0, 0.02 eV at −1 and 0.01 eV at −2.", "At a charge of −1 the defect can capture an electron from the conduction-band bottom, which frees 0.84 eV. The atoms then move, by 1.9 amu^½ Å in mass-weighted distance, and give 0.33 eV to phonons, so the emission peaks at 0.51 eV. Of that relaxation, 0.05 eV is the correction for the cell's size, mostly for the ions' polarisation beyond it. The motion and its forces are only those within the cell. By the forces that set off that motion, the phonons' mean energy is 43 meV, and so the Huang–Rhys factor is 7.6. That makes the band 0.28 eV wide at half its height in the cold, and 0.34 eV at 300 K. The two states' parabolas cross 0.20 eV up, which is the classical barrier to capture without light. Any error in DD-RSH-CAM's gap passes into these energies. Stiff modes rule the phonons' mean energy, so the Huang–Rhys factor is a lower bound. This hybrid's light, as it's calculated here, wasn't checked against measurement. In r²SCAN+rVV10 a carrier at a charge of −1 didn't stay localised in the larger supercell. The hybrid wasn't run there, so the first cell's small size may be what holds its own, and this capture's numbers are less sure. This capture's relaxation rests on one k-point in the first supercell, and has no usable check on more. ", "No run was made at a positive charge, since the search stops where PBEsol shows no level of the defect's own for more holes, so such a state isn't ruled out."]}, "run_times": ["HSE06 single point, with a search for lower states, in our DFT code, 2 runs (48 atoms): 67 to 320 s each on 8 vCPUs (Intel Xeon).", "HSE06 relaxation, with a search for lower states, in our DFT code, 5 runs (48 atoms): 150 to 338 s each on 8 vCPUs (Intel Xeon).", "HSE06 band edges of the host in our DFT code (4 atoms): 5 s on 16 vCPUs (AMD EPYC).", "HSE06 relaxation of the host's own cell in our DFT code (4 atoms): 9 s on 8 vCPUs (AMD EPYC).", "HSE06 band edges of the host in our DFT code (4 atoms): 7 s on 8 vCPUs (AMD EPYC).", "DD-RSH-CAM single point, with a search for lower states, in our DFT code, 2 runs (48 atoms): 88 to 194 s each on 8 vCPUs (Intel Xeon).", "DD-RSH-CAM relaxation, with a search for lower states, in our DFT code, 5 runs (48 atoms): 162 to 822 s each on 8 vCPUs (AMD EPYC, Intel Xeon).", "DD-RSH-CAM band edges of the host in our DFT code (4 atoms): 6 s on 16 vCPUs (AMD EPYC).", "DD-RSH-CAM relaxation of the host's own cell in our DFT code (4 atoms): 16 s on 8 vCPUs (Intel Xeon).", "DD-RSH-CAM band edges of the host in our DFT code (4 atoms): 11 s on 8 vCPUs (AMD EPYC).", "HSE06 single point of a reference in our DFT code, 2 runs (2 to 12 atoms): 18 s each on 8 vCPUs (AMD EPYC).", "r²SCAN+rVV10 single point, with a search for lower states, in our DFT code, 3 runs (48 atoms): 29 to 98 s each on 8 vCPUs (AMD EPYC, Intel Xeon).", "r²SCAN+rVV10 single point of a reference in our DFT code, 2 runs (2 to 12 atoms): 4 to 18 s each on 8 vCPUs (AMD EPYC, Intel Xeon).", "G₀W₀ of the host in our DFT code (4 atoms): 9 s on 16 vCPUs (AMD EPYC).", "G₀W₀ of a doped supercell in our DFT code (48 atoms): 36 s on 16 vCPUs (AMD EPYC)."]}